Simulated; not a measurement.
{"formula": "SrLaO2I", "space_group": "Cmcm", "property": "spin–orbit splittings at the band edges", "method": {"name": "r²SCAN with spin–orbit coupling", "program": "dft", "known_error": "In our tests on 11 semiconductors with no atom heavier than tellurium, r²SCAN's split-off energies were typically 5% under the measured ones (in Carrier and Wei, arXiv:cond-mat/0403409), while its gaps are usually too narrow, and its spin splittings have had only one test against measurement (Sakano et al., arXiv:1205.3005)."}, "notes": ["The bands, and so the gap, were made self-consistent with spin–orbit coupling, with no atom moved.", "The crystal has an inversion, which with time reversal keeps every level twofold, so no band's spins are split.", "Coordinates of k are in the reciprocal axes of the conventional cell.", "The remaining notes are on the crystal's structure and ground state.", "The gap in r²SCAN+rVV10 is typically 20 to 30% too narrow, by our tests."], "caution": "The crystal's structure or ground state is in some doubt; see the notes after the results.", "values": {"r²SCAN_gap_without_the_coupling_eV": 3.85, "r²SCAN_gap_with_the_coupling_eV": 3.8, "valence_top_at": "Γ", "conduction_bottom_at": "zone-boundary point k = (0, 1, 0)", "valence_spin_splitting_meV": 0, "valence_spin_splitting_coefficient_α_eV_Å": 0, "conduction_spin_splitting_meV": 0, "conduction_spin_splitting_coefficient_α_eV_Å": 0}, "structure": {"cell": {"a": 5.979, "b": 13.464, "c": 5.952}, "sites": [["Sr", "4c", 0, 0.0826, 0.25], ["La", "4c", 0, 0.4222, 0.25], ["O", "8e", 0.2629, 0, 0], ["I", "4c", 0, 0.7517, 0.25]], "relaxed_in": "r²SCAN+rVV10", "starting_structure": "a calculated one, made by putting other elements into a structure from the Materials Project or the Crystallography Open Database and relaxing it with the learned potential PET-OMat"}, "ground_state": {"method": "r²SCAN+rVV10", "program": "dft", "energy_above_hull_meV_per_atom": 0, "magnetic_order": "none"}, "notes_on_the_results": {"notes": ["Without the coupling, neither edge is a threefold level that lies clear of the other bands, so no split-off energy is given.", "The remaining notes are on the crystal's structure and ground state.", "Learned potentials relaxed some other structures of this formula and put them higher, and DFT didn't calculate them, so one may still be lower."]}, "run_times": {"this_property": ["r²SCAN single point, 2 runs (10 atoms): 12 s (36 k-points) and 16 s (160 k-points) on 4 vCPUs (Intel Xeon).", "r²SCAN single point with band energies, 2 runs (10 atoms, 36 k-points): 23 s (bands at 22 k-points) and 36 s (bands at 63 k-points) on 4 vCPUs (Intel Xeon).", "r²SCAN+SOC single point with band energies (10 atoms, 36 k-points, with a search for the band edges over many further k-points): 7 s on 16 vCPUs (AMD EPYC).", "Together these used 7.7 vCPU-minutes."]}}